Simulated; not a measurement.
{"property": "capture of carriers at a defect's level", "host": "anatase TiO₂", "formula": "TiO2", "space_group": "I4_1/amd", "defect": "N on a site of O", "symbol": "N_O", "level": "(+5/+4)", "series": ["Capture at the levels of N_O in anatase TiO₂", "Capture at the (+5/+4) level of N_O in anatase TiO₂, alone and with a neighbouring defect", "Capture at the (+5/+4) level of defects on a site of O in anatase TiO₂", "Capture at the (+5/+4) level of N on an anion's site, in several hosts"], "method": "Every value is calculated by DFT, and not measured, in our plane-wave PAW DFT code. Each is under its method's name: the screened hybrid HSE06; DD-r²SCAN, which is r²SCAN with a share of 1/ε∞ = 0.166 of unscreened exact exchange; the middle-range hybrid HISS; or plain r²SCAN, whose gap is too narrow. The cell has 162 sites, on r²SCAN's lattice, with one mean-value k-point and smooth cutoffs centred on 510 eV (HSE06 and HISS) and 540 eV (DD-r²SCAN and r²SCAN). Each charge's start came from a search of many sites, shapes and spins in r²SCAN and HSE06, on an earlier build. HSE06 relaxed those starts. To find two states that a downhill path joins, one charge's structure is then given the other charge and relaxed. Each method relaxed both states at those spins, and followed each along the line through the minima, with closed shells kept unpolarised. Lower electronic states were searched for at both minima's structures, and not at the other points. The points take a looser SCF tolerance than the default, which moved a test's energy by under 0.2 meV. Where the carrier leaves its orbital on the defect, the difference of the two curves is extended as a straight line. Levels have Kumagai and Oba's correction (Phys. Rev. B 89, 195205), and count from that method's own band edges. The ions beyond the cell are added, as a second vibration that a point charge displaces, to the relaxation energies, Huang–Rhys factors, light, barriers and cross-sections. Cross-sections follow Alkauskas, Yan and Van de Walle (Phys. Rev. B 90, 075202), on each method's anharmonic curves. All take HSE06's electron–phonon coupling with the bands within 26 meV of the edge, uncorrected for the cell's charge, and a point charge's Sommerfeld factor at HSE06's harmonic mean mass. That analysis is by our own code. There is no spin–orbit coupling, dispersion term, vibrational entropy or narrowing of the gap by vibrations.", "lab_check": {"result": "This kind missed most of the marks that were set before it was compared with measurements. Only its levels passed. The figures are HSE06's, mostly for Si, Ge and GaN, and no gate oxide or silicon nitride was checked.", "levels": "Passed in HSE06 and DD-r²SCAN, and missed in the other two. 55 of 57 were found, and missed by 0.13 eV on average (10% of the gap), and by up to 0.67. DD-r²SCAN's missed by 0.13, HISS's by 0.18 and r²SCAN's by 0.28. Differences within a host missed by 0.14 eV, which is 90% of their mean size, though those over 0.2 eV had the right sign in 93% of pairs. The only three in oxides (Ga₂O₃ and ZnO) were all about 0.4 eV too shallow (34 to 71% of their depth). HSE06's gaps of GaN and AlN are 8% too narrow, and the other hybrids' 5 to 16% too wide. Oxides' gaps may be further off.", "relaxation_energies": "Missed. 20 were too large by 0.17 eV on average (53% of the measured mean), as an offset and not a factor, and the other hybrids' were larger still. In GaN about 0.07 eV of that comes from how the measured ones are defined. Changes within a host were good to 28%, and those over 0.1 eV had the right sign in 96% of pairs. Ten phonon energies were 37% too low, largely as they leave out the ions beyond the cell.", "light": "Missed. All 16 energies were too low, by 0.45 eV on average (17%; DD-r²SCAN's missed by 12% and HISS's by 11%) and by up to 1.3 in ZnO, though changes over 0.2 eV within a host all had the right sign. Ten widths in GaN were within 11% on average, but their order was unreliable.", "cross_sections": "Missed badly. 30 of 44 got a value. The 16 that release under three times their relaxation energy were off by a median factor of 10, and by up to 10⁵. The other 14 were off by a median factor of about 6,000, and by up to 10¹⁰ or more, nearly all too low, as were all 7 at attractive centres.", "barriers": "Missed. The cross-sections' own had a value for only 11, which missed by 0.02 eV on average, or as much as their size. Of the 16 classical barriers on the curves, 8 were under 0.1 eV, and the rest were 0.12 to 2.3 eV. So a high barrier or a small cross-section here doesn't show that the real capture is slow."}, "known_error": "A random sample, of 69 levels of 25 defects, was repeated in HSE06 in a cell about twice as large, at one k-point. In gaps over 2 eV the levels moved by 0.3% of the gap on average, the relaxation energies by 1.5% of their mean and the barriers by 5% of theirs. In narrower gaps those were 1.3%, 7% and 27%, the last mostly in a few cases. Cross-sections typically moved under twofold, but at worst by over 10⁵ (in Ge). By the later, fuller set of those repeats, about one in nine distances between the minima, and one in seven Huang–Rhys factors, moved by 10% or more. Searching 26 crossings in all coordinates changed their barriers by about 20% of their mean, and lowered 5 by over 0.1 eV. In a small cell, VASP's HSE06 repeated 172 sums of the two relaxation energies to 0.3% of their mean in the wider gaps, and to 0.5% in the narrower. In one more it ended in another electronic state, and was 55% higher. A barrier that rests on an extended curve is rough. Searching 61 defects again, with three times the random moves, found a lower state at 7 of their 183 stable charges (4%).", "definitions": "Q is the mass-weighted distance along the straight line from the higher charge's minimum (x = 0) to the lower's (x = 1). A charge's relaxation energy is its energy at the other's structure above its own minimum. Its phonon energy is from the cell's curvature along Q about that minimum, and its Huang–Rhys factor counts the phonons in its relaxation. A barrier on the curves is the least classical energy at which the two states meet, with the carrier at its band's edge. Tunnelling or a crossing off the line can make a real activation energy far lower, and a repulsive centre's field adds to it. Marcus's is (released − λ)²/4λ, for the mean relaxation energy λ, where the two are within twofold. A capture is inverted if it releases more than the final charge's relaxation energy. Light's energies are vertical ones, between the level and that band's edge. They're given where they lie in the gap and both charges keep the carrier on the defect, and don't show that it glows. A width is at half height, for a Gaussian. It takes one vibration along the line for all those in the cell, and so is narrower than they would give wherever soft and stiff ones both take part. A cross-section is for direct capture by many phonons alone, into one final structure, and is the coefficient over √(3kT/m), with the density-of-states mass. It leaves out capture through excited or hydrogen-like states, other vibrations, Auger capture and light, so a real one can be far larger. The carrier is taken to be in its band, though many oxides trap holes by themselves. A host's atom between the sites, with an empty site beside it, has sometimes just swung aside by about 1 Å, with its bonds whole. A small v is a vacancy.", "notes_with_values_in_HSE06_unless_they_name_another_method": ["In this host HSE06 traps a hole with no defect, about 0.51 eV from its band's edge. So a defect binds one only by as much as its level is deeper than that.", "Some of these results are doubtful; see the notes after them."], "band_gap_eV": {"HSE06": 3.68, "DD-r²SCAN": 3.97, "HISS": 4.47, "r²SCAN": 2.52}, "level_above_valence_band_eV": {"HSE06": 2.3, "DD-r²SCAN": 2.25, "HISS": 2.69, "r²SCAN": 1.42}, "distance_between_the_minima_u½Å": {"HSE06": 2.7, "DD-r²SCAN": 2.62, "HISS": 2.78, "r²SCAN": 2.14}, "longest_move_of_an_atom_Å": {"HSE06": 0.28, "DD-r²SCAN": 0.25, "HISS": 0.31, "r²SCAN": 0.19}, "part_of_each_relaxation_energy_from_ions_beyond_the_cell_eV": 0.24, "states": [{"charge": 5, "net_spin_μB": 0, "structure_in_HSE06": "One N lies between the sites, with 2 O at 1.24 to 1.25 Å and 1 Ti at 2.70 Å. A 3-fold site of O is empty, 2.07 Å from the N. Of the host's other atoms, these have drawn apart: Ti–O from 1.99 to 2.70 Å, Ti–O from 1.93 to 2.97 Å and Ti–O from 1.99 to 2.63 Å.", "relaxation_energy_eV": {"HSE06": 1.54, "DD-r²SCAN": 1.54, "HISS": 1.71, "r²SCAN": 1.29}, "phonon_energy_meV": {"HSE06": 38, "DD-r²SCAN": 39, "HISS": 39, "r²SCAN": 45}, "Huang_Rhys_factor": {"HSE06": 37.0, "DD-r²SCAN": 35.0, "HISS": 40.0, "r²SCAN": 26.0}}, {"charge": 4, "net_spin_μB": 1, "structure_in_HSE06": "One N lies between the sites, with 2 O at 1.35 to 1.36 Å and 1 Ti at 2.68 Å. A 3-fold site of O is empty, 1.96 Å from the N. Of the host's other atoms, these have drawn apart: Ti–O from 1.93 to 2.64 Å.", "relaxation_is_a_rough_one_from_an_extended_curve_in": "HSE06 and r²SCAN", "relaxation_energy_eV": {"HSE06": 1.52, "DD-r²SCAN": 1.51, "HISS": 1.68, "r²SCAN": 1.23}, "phonon_energy_meV": {"HSE06": 41, "DD-r²SCAN": 42, "HISS": 42, "r²SCAN": 46}, "Huang_Rhys_factor": {"HSE06": 34.0, "DD-r²SCAN": 33.0, "HISS": 37.0, "r²SCAN": 24.0}}], "electron_capture": {"reaction": "N_O(+5) + e⁻ → N_O(+4)", "centre": "attractive", "energy_released_eV": {"HSE06": 1.38, "DD-r²SCAN": 1.72, "HISS": 1.78, "r²SCAN": 1.11}, "barrier_rests_on_an_extended_curve_in": "HSE06, DD-r²SCAN, HISS and r²SCAN", "barrier_on_the_curves_eV": {"HSE06": 0.0, "DD-r²SCAN": 0.01, "HISS": 0.0, "r²SCAN": 0.0}, "Marcus's_barrier_eV": {"HSE06": 0.0, "DD-r²SCAN": 0.01, "HISS": 0.0, "r²SCAN": 0.0}, "emitted_light_eV": {"DD-r²SCAN": 0.21, "HISS": 0.09}, "absorbed_light_that_frees_the_carrier_eV": {"HSE06": 2.92, "DD-r²SCAN": 3.26, "HISS": 3.49, "r²SCAN": 2.4}, "doubts_on_the_cross_section": "An attractive centre often captures much faster through its hydrogen-like states.", "direct_multiphonon_cross_section_at_300_K_cm²": {"HSE06": 9.3e-15, "DD-r²SCAN": 9.4e-15, "HISS": 1.1e-14}, "its_range_among_the_hybrids_in_decades": 0.1, "in_HSE06": {"coupling_eV_per_u½Å": 0.008, "coupling_taken_at": "N_O(+4)", "Sommerfeld_factor_at_300_K": 13.0, "coefficient_at_300_K_cm³_per_s": 1.2e-07, "cross_section_cm²": {"150 K": 2.1e-14, "450 K": 5.5e-15}, "its_activation_energy_near_300_K_eV": -0.03}}, "hole_capture": {"reaction": "N_O(+4) + h⁺ → N_O(+5)", "centre": "repulsive", "energy_released_eV": {"HSE06": 2.3, "DD-r²SCAN": 2.25, "HISS": 2.69, "r²SCAN": 1.42}, "barrier_on_the_curves_eV": {"r²SCAN": 0.0}, "Marcus's_barrier_eV": {"HSE06": 0.1, "DD-r²SCAN": 0.09, "HISS": 0.14, "r²SCAN": 0.0}, "emitted_light_eV": {"HSE06": 0.75, "DD-r²SCAN": 0.71, "HISS": 0.97, "r²SCAN": 0.12}, "its_width_at_0_K_eV": {"HISS": 0.67}, "absorbed_light_that_frees_the_carrier_eV": {"DD-r²SCAN": 3.76, "HISS": 4.37}, "direct_multiphonon_cross_section_at_300_K_cm²": {"HSE06": 3.6e-20, "DD-r²SCAN": 4.2e-20, "HISS": 1.4e-20}, "its_range_among_the_hybrids_in_decades": 0.5, "in_HSE06": {"coupling_eV_per_u½Å": 0.029, "coupling_taken_at": "N_O(+4)", "Sommerfeld_factor_at_300_K": 0.00096, "coefficient_at_300_K_cm³_per_s": 3.5e-13, "cross_section_cm²": {"150 K": 2.2e-21, "450 K": 1.7e-19}, "its_activation_energy_near_300_K_eV": 0.1}}, "agreement_between_methods": {"the_level_lies": {"in the gap's upper half": "HSE06, DD-r²SCAN, HISS and r²SCAN"}, "the_lower_barrier_on_the_curves_is": {"the electron's": "HSE06, DD-r²SCAN and HISS", "neither, within 0.05 eV or both too high": "r²SCAN"}, "the_electron's_capture_is": {"not inverted": "HSE06 and r²SCAN", "inverted": "DD-r²SCAN and HISS"}, "the_hole's_capture_is": {"inverted": "HSE06, DD-r²SCAN, HISS and r²SCAN"}, "range_of_λ_among_the_hybrids_as_percent_of_its_mean": 11}, "atoms_in_HSE06": {"orbital_that_takes_the_carrier": "By Löwdin's projections at x = 0.5 and one k-point, which can make like atoms differ, it has 51% on N1 (mostly p), 18% on O1 (mostly p) and 16% on O2 (mostly p), and 1% on the half of the atoms that is furthest from the defect.", "bonds_and_near_distances_that_change_most_Å_from_+5_to_+4": ["Ti6–O3 2.967 → 2.640", "Ti5–O1 2.696 → 2.413", "Ti4–O2 2.626 → 2.344", "O6–Ti7 2.186 → 2.037", "Ti9–O7 2.186 → 2.057", "O5–Ti8 2.146 → 2.024"], "columns": "atom | place at x = 0, in Å from the defect's middle | move to x = 1, in Å | moments at x = 0 and 1, in μB | Bader charges likewise", "nearest_atoms": ["N1 | -0.17 -1.00 0.21 | 0.00 0.10 -0.08 | 0.00 0.61 | 0.61 0.27", "O1 | 0.13 -2.20 0.21 | 0.00 0.00 -0.21 | 0.00 0.14 | -0.69 -0.86", "O2 | -1.42 -0.86 0.22 | -0.08 0.00 0.19 | 0.00 0.13 | -0.73 -0.88", "O3 | 1.44 0.97 -1.24 | 0.22 0.02 -0.17 | 0.00 0.00 | -1.16 -1.19", "Ti1 | 0.03 1.01 -2.37 | 0.07 -0.01 0.01 | 0.00 0.01 | 2.41 2.41", "Ti2 | 2.34 1.00 0.32 | 0.00 -0.01 -0.03 | 0.00 0.00 | 2.41 2.41", "O4 | -1.63 1.06 -1.59 | 0.06 -0.01 0.03 | 0.00 0.00 | -1.22 -1.22", "Ti3 | -2.04 1.21 0.25 | 0.01 -0.06 0.01 | 0.00 0.01 | 2.36 2.37", "O5 | -1.76 -2.67 2.08 | 0.01 -0.06 0.05 | 0.00 0.01 | -1.23 -1.23", "O6 | -1.58 -2.87 -1.66 | -0.08 0.00 -0.06 | 0.00 0.01 | -1.22 -1.23", "Ti4 | -1.67 -0.91 2.83 | 0.01 0.00 -0.09 | 0.00 0.01 | 2.41 2.43", "Ti5 | 0.18 -2.81 -2.42 | -0.01 0.03 0.07 | 0.00 0.01 | 2.42 2.43", "O7 | 1.91 -2.77 -1.62 | 0.07 -0.03 -0.07 | 0.00 0.00 | -1.22 -1.22", "Ti6 | 4.21 1.00 -2.29 | -0.06 0.00 0.03 | 0.00 0.00 | 2.41 2.42", "Ti7 | -3.68 -2.77 -2.24 | 0.06 0.00 0.01 | 0.00 0.00 | 2.45 2.46", "Ti8 | -1.69 -4.74 2.64 | -0.01 0.05 -0.01 | 0.00 0.00 | 2.45 2.46", "Ti9 | 4.01 -2.77 -2.23 | -0.05 -0.01 0.01 | 0.00 0.00 | 2.46 2.46"]}, "curves_in_HSE06": {"columns": "x | Q in u½Å | the cell's energy in eV above its own minimum, of N_O(+5) | of N_O(+4). Brackets mark a point that the curve leaves out, as one charge's electrons are changing their state there or before it, and a dash one that wasn't obtained.", "points": ["-1.49 | -4.03 | 2.602 | –", "-1.09 | -2.93 | 1.395 | –", "-0.70 | -1.89 | 0.592 | –", "-0.33 | -0.89 | 0.134 | (1.426)", "0.00 | 0.00 | 0.000 | (1.212)", "0.25 | 0.67 | 0.080 | 0.733", "0.50 | 1.35 | 0.322 | 0.338", "0.75 | 2.02 | 0.729 | 0.087", "1.00 | 2.70 | 1.299 | 0.000", "1.32 | 3.56 | 2.251 | 0.150", "1.64 | 4.41 | 3.396 | 0.611", "1.95 | 5.26 | (4.669) | 1.413", "2.27 | 6.13 | (6.076) | 2.620"]}, "host_crystal": {"primitive_cell_Å": ["-3.7775 0.0000 0.0000", "0.0000 -3.7775 0.0000", "1.8888 1.8888 4.7904"], "supercell_matrix": [[2, -1, 2], [1, -2, -2], [4, 1, 1]], "nearest_image_Å": 12.8, "means_over_directions_in_r²SCAN": {"optical_permittivity": 6.02, "static_permittivity": 47.8, "mean_longitudinal_optical_phonon_meV": 100}, "masses_of_one_band_and_valley_in_HSE06": {"electron": {"density_of_states": 0.86, "harmonic_mean": 0.61}, "hole": {"density_of_states": 1.5, "harmonic_mean": 1.4}}}, "notes_on_the_results": {"notes_with_values_in_HSE06_unless_they_name_another_method": ["In N_O(+5), N has left its site.", "In N_O(+4), N has left its site.", "N_O(+4) is never the lowest charge (a negative U), by at least 0.15 eV: +5 and -1 are equal at 2.15 eV from the valence band's edge.", "In HISS the charge correction of N_O(+5) is large or fits poorly, so the level is less sure.", "In r²SCAN an atom ended over 0.25 Å from its start, so the values are for another structure than HSE06's."]}, "run_times": ["HSE06 relaxation and search for lower electronic states in our DFT code, 3 runs (162 atoms): 26 to 35 s each on one H100.", "HSE06 in our DFT code: both charges' relaxations, the points of both curves, and the searches for lower electronic states (162 atoms): 191 s on one H100.", "HSE06 relaxation of the perfect supercell, and band edges in the primitive cell, in our DFT code (162 atoms): 15 s on one H100.", "HSE06 electron–phonon couplings with the band edges in our DFT code (162 atoms): 181 s on one H100.", "DD-r²SCAN in our DFT code: both charges' relaxations, the points of both curves, and the searches for lower electronic states (162 atoms): 234 s on one H100.", "DD-r²SCAN relaxation of the perfect supercell, and band edges in the primitive cell, in our DFT code (162 atoms): 18 s on one H100.", "HISS in our DFT code: both charges' relaxations, the points of both curves, and the searches for lower electronic states (162 atoms): 311 s on one H100.", "HISS relaxation of the perfect supercell, and band edges in the primitive cell, in our DFT code (162 atoms): 43 s on one H100.", "r²SCAN in our DFT code: both charges' relaxations, the points of both curves, and the searches for lower electronic states (162 atoms): 1,123 s on 32 vCPUs (AMD EPYC 9755).", "r²SCAN relaxation of the perfect supercell, and band edges in the primitive cell, in our DFT code (162 atoms): 27 s on 32 vCPUs (AMD EPYC 9755)."]}